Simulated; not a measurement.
{"formula": "La2Ag5Al3", "space_group": "P-4m2", "property": "electric field gradients and quadrupole couplings", "method": {"name": "r²SCAN", "program": "dft", "known_error": "In our tests on 74 crystals, 83 quadrupole couplings of various elements lay typically 10% from the measured ones, and within 25% four times in five, though small ones can be far off."}, "notes": ["The gradients are for atoms at rest. Vzz is the tensor's principal value of largest size. A coupling is the size of eQVzz/h, for the isotope's tabulated quadrupole moment Q (Stone, IAEA, INDC(NDS)-0833, 2021). A site's number counts its element's sites in the structure's order."], "caution": "Some of these results are doubtful; see the notes after them.", "values": {"sites": {"La": {"Vzz_1e21_V_per_m2": 4.13, "asymmetry": 0.02, "isotope": "139La", "quadrupole_coupling_size_MHz": 20.6, "highest_NQR_line_MHz": 4.41}, "Ag1": {"Vzz_1e21_V_per_m2": 0.85, "asymmetry": 0.0}, "Ag2": {"Vzz_1e21_V_per_m2": 2.49, "asymmetry": 0.0}, "Ag3": {"Vzz_1e21_V_per_m2": -5.59, "asymmetry": 0.0}, "Ag4": {"Vzz_1e21_V_per_m2": -7.29, "asymmetry": 0.25}, "Al1": {"Vzz_1e21_V_per_m2": -1.78, "asymmetry": 0.0, "Vzz_axis": "along c", "isotope": "27Al", "quadrupole_coupling_size_MHz": 6.3, "highest_NQR_line_MHz": 1.89}, "Al2": {"Vzz_1e21_V_per_m2": 0.12, "asymmetry": 0.99, "isotope": "27Al", "quadrupole_coupling_size_MHz": 0.421, "highest_NQR_line_MHz": 0.112}}}, "structure": {"cell": {"a": 4.36, "c": 11.483}, "sites": [["La", "2g", 0, 0.5, 0.2605], ["Ag", "1a", 0, 0, 0], ["Ag", "1b", 0.5, 0.5, 0], ["Ag", "1c", 0.5, 0.5, 0.5], ["Ag", "2g", 0, 0.5, 0.8514], ["Al", "1d", 0, 0, 0.5], ["Al", "2g", 0, 0.5, 0.6299]], "relaxed_in": "r²SCAN", "starting_structure": "a calculated one from the Alexandria database"}, "ground_state": {"method": "r²SCAN", "program": "dft", "energy_above_hull_meV_per_atom": 72, "magnetic_order": "none"}, "notes_on_the_results": {"notes": ["By Löwdin's projections, Al1's p orbital along the axis of Vzz holds 0.84 electrons, and the two across it 0.77 each on average; Al2's p orbital along the axis of Vzz holds 0.85 electrons, and the two across it 0.83 each on average. These counts move charge from anions to cations, so they compare only between sites with like neighbours, and to about 0.03 electron. In our tests an imbalance of under 0.2 electron followed the gradient poorly.", "At La, Ag1, Ag2, Ag3 and Ag4, a coarser mesh of k-points may change the gradient by up to a quarter, or by 0.04 × 10²¹ V/m² where it is small.", "Where the asymmetry is near 1, Vzz's sign and axis say little."]}, "run_times": {"this_property": ["r²SCAN single point with electric field gradients, 2 runs (10 atoms): 11 s (864 k-points) and 16 s (1,690 k-points) on 16 vCPUs (AMD EPYC).", "r²SCAN single point (10 atoms, 384 k-points): 19 s on 4 vCPUs (AMD EPYC).", "Together these used 8.5 vCPU-minutes."]}}